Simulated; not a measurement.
{"formula": "MgPdZn11", "space_group": "C2/m", "property": "electric field gradients and quadrupole couplings", "method": {"name": "r²SCAN", "program": "our DFT code", "known_error": "In our tests on 74 crystals, 83 quadrupole couplings of various elements lay typically 10% from the measured ones, and within 25% four times in five, though small ones can be far off."}, "notes": ["The gradients are for atoms at rest. Vzz is the tensor's principal value of largest size. A coupling is the size of eQVzz/h, for the isotope's tabulated quadrupole moment Q (Stone, IAEA, INDC(NDS)-0833, 2021). A site's number counts its element's sites in the structure's order.", "The gradient at Pd is what is left of large parts that cancel. In our repeats of gradients over 0.3 × 10²¹ V/m² that passed our other checks, our DFT code's and VASP's sizes differed by over a quarter at 3 of 36 sites of Pd and 12 of 55 of Pt."], "caution": "Some of these results are doubtful; see the notes after them.", "structure": {"cell": {"a": 5.134, "b": 12.554, "c": 6.539, "beta": 112.04}, "sites": [["Mg", "2a", 0, 0, 0], ["Pd", "2c", 0, 0, 0.5], ["Zn", "2d", 0, 0.5, 0.5], ["Zn", "4e", 0.25, 0.25, 0], ["Zn", "8j", 0.1056, 0.3895, 0.2156], ["Zn", "8j", 0.168, 0.1743, 0.3533]], "relaxed_in": "r²SCAN", "starting_structure": "a calculated one from the Alexandria database"}, "values": {"sites": {"Mg": {"Vzz_1e21_V_per_m2": -0.43, "asymmetry": 0.65, "isotope": "25Mg", "quadrupole_coupling_size_MHz": 2.09, "highest_NQR_line_MHz": 0.585}, "Pd": {"Vzz_1e21_V_per_m2": 3.12, "asymmetry": 0.35, "isotope": "105Pd", "quadrupole_coupling_size_MHz": 49.7, "highest_NQR_line_MHz": 14.6}, "Zn1": {"Vzz_1e21_V_per_m2": -5.46, "asymmetry": 0.22, "Vzz_axis": "at 51° to its shortest bond (to Zn)", "isotope": "67Zn", "quadrupole_coupling_size_MHz": 16.1, "highest_NQR_line_MHz": 4.78}, "Zn2": {"Vzz_1e21_V_per_m2": 1.73, "asymmetry": 0.58, "Vzz_axis": "at 76° to its shortest bond (to Zn)", "isotope": "67Zn", "quadrupole_coupling_size_MHz": 5.1, "highest_NQR_line_MHz": 1.45}, "Zn3": {"Vzz_1e21_V_per_m2": -4.1, "asymmetry": 0.56, "Vzz_axis": "at 46° to its shortest bond (to Zn)", "isotope": "67Zn", "quadrupole_coupling_size_MHz": 12.1, "highest_NQR_line_MHz": 3.44}, "Zn4": {"Vzz_1e21_V_per_m2": -2.81, "asymmetry": 0.72, "Vzz_axis": "at 72° to its shortest bond (to Zn)", "isotope": "67Zn", "quadrupole_coupling_size_MHz": 8.28, "highest_NQR_line_MHz": 2.29}}}, "ground_state": {"method": "r²SCAN", "program": "our DFT code", "energy_above_hull_meV_per_atom": 52, "magnetic_order": "none"}, "notes_on_the_results": {"notes": ["At Zn2, a coarser mesh of k-points changes the gradient by 10%.", "At Mg and Pd, a coarser mesh of k-points may change the gradient by up to a quarter, or by 0.04 × 10²¹ V/m² where it is small."]}, "run_times": {"this_property": ["Our DFT code, r²SCAN single point with electric field gradients, 2 runs (13 atoms): 20 s (450 k-points) and 46 s (1,120 k-points) on 16 vCPUs (Intel Xeon)."]}}